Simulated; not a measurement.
{"formula": "Mn6OF11", "space_group": "Cm", "property": "electric field gradients and quadrupole couplings", "method": {"name": "r²SCAN+U (U = 1.7 eV on Mn)", "program": "dft", "known_error": "In our tests on 74 crystals, none a known magnet or with a U, 83 quadrupole couplings lay typically 10% from the measured ones, but small ones can be far off, and in four salts with nearly degenerate d orbitals Fe's Mössbauer splittings were mostly 1.6 to 3 times too large."}, "notes": ["The gradients are for atoms at rest. Vzz is the tensor's principal value of largest size. A coupling is the size of eQVzz/h, for the isotope's tabulated quadrupole moment Q (Stone, IAEA, INDC(NDS)-0833, 2021). A site's number counts its element's sites in the structure's order.", "The gradients are those of the magnetic state, whose order, uneven filling of the orbitals or slight distortion can give a site a gradient or an asymmetry that the structure's symmetry forbids. Where it makes a site's atoms differ, the largest is given. An NQR line leaves out the hyperfine field of that order, which would split it.", "The remaining notes are on the crystal's structure and ground state.", "In our tests on five chlorides and bromides, the gap in r²SCAN with a U was up to 1.5 eV too narrow. We have tested no fluoride, whose gap may be several eV too narrow.", "r²SCAN+U can choose the wrong magnetic order, or give one to a crystal that really has none."], "caution": "Some of these results are doubtful; see the notes after them.", "structure": {"cell": {"a": 9.39, "b": 6.897, "c": 7.513, "beta": 109.56}, "sites": [["Mn", "2a", 0, 0, 0], ["Mn", "2a", 0.0031, 0, 0.469], ["Mn", "2a", 0.3152, 0, 0.323], ["Mn", "2a", 0.3309, 0, 0.8152], ["Mn", "2a", 0.6614, 0, 0.1443], ["Mn", "2a", 0.669, 0, 0.6349], ["O", "2a", 0.0909, 0, 0.288], ["F", "2a", 0.2311, 0, 0.0215], ["F", "2a", 0.438, 0, 0.6157], ["F", "2a", 0.5509, 0, 0.3421], ["F", "2a", 0.7628, 0, 0.9338], ["F", "2a", 0.908, 0, 0.6724], ["F", "4b", 0.1621, 0.1929, 0.6383], ["F", "4b", 0.3328, 0.3098, 0.3214], ["F", "4b", 0.498, 0.1979, 0.9751]], "relaxed_in": "r²SCAN+U (U = 1.7 eV on Mn)", "starting_structure": "a calculated one from the Alexandria database"}, "values": {"sites": {"Mn1": {"Vzz_1e21_V_per_m2": 1.62, "asymmetry": 0.47, "Vzz_axis": "at 61° to its shortest bond (to O)", "isotope": "55Mn", "quadrupole_coupling_size_MHz": 12.9, "highest_NQR_line_MHz": 3.72}, "Mn2": {"Vzz_1e21_V_per_m2": 1.79, "asymmetry": 0.17, "Vzz_axis": "along its bonds to F and O", "isotope": "55Mn", "quadrupole_coupling_size_MHz": 14.3, "highest_NQR_line_MHz": 4.27}, "Mn3": {"Vzz_1e21_V_per_m2": -3.11, "asymmetry": 0.09, "Vzz_axis": "towards a neighbouring O", "isotope": "55Mn", "quadrupole_coupling_size_MHz": 24.8, "highest_NQR_line_MHz": 7.44}, "Mn4": {"Vzz_1e21_V_per_m2": 3.31, "asymmetry": 0.55, "Vzz_axis": "along b", "isotope": "55Mn", "quadrupole_coupling_size_MHz": 26.4, "highest_NQR_line_MHz": 7.53}, "Mn5": {"Vzz_1e21_V_per_m2": 3.08, "asymmetry": 0.22, "Vzz_axis": "along b", "isotope": "55Mn", "quadrupole_coupling_size_MHz": 24.5, "highest_NQR_line_MHz": 7.29}, "Mn6": {"Vzz_1e21_V_per_m2": 2.38, "asymmetry": 0.71, "Vzz_axis": "at 64° to its shortest bond (to F)", "isotope": "55Mn", "quadrupole_coupling_size_MHz": 19.0, "highest_NQR_line_MHz": 5.28}, "O": {"Vzz_1e21_V_per_m2": 11.7, "asymmetry": 0.43, "isotope": "17O", "quadrupole_coupling_size_MHz": 7.27, "highest_NQR_line_MHz": 2.11}, "F1": {"Vzz_1e21_V_per_m2": -5.58, "asymmetry": 0.66}, "F2": {"Vzz_1e21_V_per_m2": -5.58, "asymmetry": 0.31}, "F3": {"Vzz_1e21_V_per_m2": -5.93, "asymmetry": 0.27}, "F4": {"Vzz_1e21_V_per_m2": -5.67, "asymmetry": 0.42}, "F5": {"Vzz_1e21_V_per_m2": 6.95, "asymmetry": 0.96}, "F6": {"Vzz_1e21_V_per_m2": -6.65, "asymmetry": 0.45}, "F7": {"Vzz_1e21_V_per_m2": -6.46, "asymmetry": 0.46}, "F8": {"Vzz_1e21_V_per_m2": -6.06, "asymmetry": 0.41}}}, "ground_state": {"method": "r²SCAN+U", "program": "dft", "energy_above_hull_meV_per_atom": 28, "magnetic_order": "ferrimagnetic"}, "notes_on_the_results": {"notes": ["By Löwdin's projections, Mn3's d orbitals hold 5.16 electrons, and dxy + dx²−y² − (dxz + dyz)/2 − dz² is +0.01, with z along the axis of Vzz; Mn4's d orbitals hold 5.19 electrons, and dxy + dx²−y² − (dxz + dyz)/2 − dz² is +0.02, with z along the axis of Vzz; Mn5's d orbitals hold 5.19 electrons, and dxy + dx²−y² − (dxz + dyz)/2 − dz² is +0.02, with z along the axis of Vzz. These counts move charge from anions to cations, so they compare only between sites with like neighbours, and to about 0.03 electron. A positive imbalance makes Vzz more positive, but uneven p orbitals, which aren't counted, often outweigh it.", "Where the asymmetry is near 1, Vzz's sign and axis say little.", "The remaining notes are on the crystal's structure and ground state.", "Another structure of this formula, one from the Materials Project in space group P-1, lies 17 meV per atom below the crystal.", "The electrons with a U may settle in several states, and this is the lowest that a search found in this cell."]}, "run_times": {"this_property": ["r²SCAN+U single point with electric field gradients (18 atoms, 192 k-points, spin-polarised): 63 s on 16 vCPUs (AMD EPYC).", "r²SCAN+U single point (18 atoms, 192 k-points, spin-polarised): 69 s on 16 vCPUs (AMD EPYC).", "Together these used 35 vCPU-minutes."]}}